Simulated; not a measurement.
{"formula": "Rb3ScCl6", "space_group": "Fm-3m", "property": "Seebeck coefficient against doping and temperature", "of": {"carriers": "holes"}, "method": {"name": "Boltzmann equation at a constant relaxation time, on r²SCAN's bands with spin–orbit coupling and without rVV10", "program": "The DFT code and BoltzTraP2 26.3.1", "known_error": "In our only tests with gaps over 1 eV in r²SCAN, on three oxides and TiCoSb, whose gaps reach 2.2 eV, it fell short of all 14 measured coefficients, typically by a third."}, "notes": ["BoltzTraP2 interpolated the bands from 24 k-points that symmetry leaves distinct, and misses further points near the edges by about 1 meV.", "Each mass is that of one parabolic band with as many holes and the same conductivity or Seebeck coefficient.", "While one sign of carrier conducts, the coefficient depends on how the relaxation time changes with energy, and not on its length. The second set of values has scattering in proportion to the density of states, which in doped crystals missed measurements by more, nearly always falling short, and sometimes had the wrong sign.", "Doping only moves the Fermi level in the static crystal's bands, which is crude at 10²¹ per cm³. Phonon drag and polarons are left out, and whether the crystal can be so doped or so heated isn't calculated.", "The remaining notes are on the crystal's structure and ground state.", "A real form can lie above another if it is made at high pressure or temperature. DFT can also misrank two forms, as r²SCAN puts rutile above anatase, and hcp Co above bcc.", "The gap of a halide in r²SCAN+rVV10 is typically 25 to 35% too narrow, by our tests."], "caution": "Some of these results are doubtful; see the notes after them.", "values": {"net_doping_per_cm3": [1e+18, 1e+19, 1e+20, 1e+21], "seebeck_coefficient_microvolt_per_K": {"300 K": [752, 554, 355, 158], "600 K": [802, 603, 405, 205], "900 K": [831, 633, 434, 236]}, "seebeck_coefficient_with_scattering_by_density_of_states_microvolt_per_K": {"300 K": [708, 509, 314, 132], "600 K": [780, 581, 383, 187], "900 K": [817, 619, 421, 223]}, "conductivity_over_relaxation_time_1e18_per_ohm_m_s": {"300 K": [0.0076, 0.076, 0.76, 7.2], "600 K": [0.0055, 0.055, 0.55, 5.1], "900 K": [0.0042, 0.042, 0.42, 3.9]}, "fermi_level_below_the_valence_band_top_eV": {"300 K": [-0.16, -0.1, -0.04, 0.03], "600 K": [-0.38, -0.27, -0.15, -0.02], "900 K": [-0.62, -0.44, -0.26, -0.08]}, "conductivity_mass_in_electron_masses": {"300 K": [3.7, 3.7, 3.7, 3.9], "600 K": [5.1, 5.1, 5.1, 5.5], "900 K": [6.7, 6.7, 6.7, 7.2]}, "seebeck_mass_in_electron_masses": {"300 K": [7.4, 7.4, 7.3, 6.6], "600 K": [5.4, 5.4, 5.4, 5.0], "900 K": [4.6, 4.6, 4.5, 4.3]}, "highest_power_factor_over_relaxation_time_1e10_W_per_m_K2_s": {"300 K": 18, "600 K": 22, "900 K": 22}, "doping_at_that_power_factor_per_cm3": {"300 K": 8e+20, "600 K": 1e+21, "900 K": 1e+21}, "seebeck_coefficient_at_that_power_factor_microvolt_per_K": {"300 K": 181, "600 K": 205, "900 K": 236}, "gap_of_these_bands_eV": 4.6}, "structure": {"cell": {"a": 10.97}, "sites": [["Rb", "4a", 0, 0, 0], ["Rb", "8c", 0.25, 0.25, 0.25], ["Sc", "4b", 0.5, 0.5, 0.5], ["Cl", "24e", 0.2748, 0, 0]], "relaxed_in": "r²SCAN+rVV10", "starting_structure": "a measured one from the Crystallography Open Database"}, "ground_state": {"method": "r²SCAN+rVV10", "program": "dft", "energy_above_hull_meV_per_atom": 77, "magnetic_order": "none"}, "notes_on_the_results": {"notes": ["The bands have a gap of 4.60 eV, against a gap of 4.62 eV without spin–orbit coupling.", "Within 0.3 eV of their top, the valence bands have maxima at Γ (one valley, shared by 2 bands), at Γ (one valley, 0.06 eV lower) and at Γ (one valley, shared by 2 bands, 0.27 eV lower).", "The highest power factor is sought among the dopings of 10¹⁷ to 10²¹ per cm³ that give the coefficient the carriers' own sign, and leave the Fermi level within 0.5 eV of the gap. At 600 and 900 K it is still rising at one of those limits.", "The remaining notes are on the crystal's structure and ground state.", "Its volume ends 8% larger than in the measured structure from which it began, which is beyond the usual error.", "The crystal lies 77 meV per atom above another structure of this formula, one built by analogy with a form of K₃ScCl₆, in space group P2_1/c."]}, "run_times": {"this_property": ["r²SCAN single point, 2 runs (10 atoms): 6 s (5×5×5 k-mesh) and 8 s (3×3×3 k-mesh) on 4 vCPUs (AMD EPYC).", "r²SCAN single point with band energies, 2 runs (10 atoms, 3×3×3 k-mesh): 6 s (bands at 21 k-points) and 7 s (bands at 11 k-points) on 4 vCPUs (AMD EPYC).", "r²SCAN+SOC single point with band energies, 2 runs (10 atoms, 3×3×3 k-mesh): 9 s (bands at 10 k-points) and 17 s (bands at 38 k-points) on 16 vCPUs (Intel Xeon).", "BoltzTraP2, band interpolation and Boltzmann transport (10 atoms, 13 bands, 24 irreducible k-points): 5 s on 4 vCPUs (AMD EPYC).", "BoltzTraP2, band interpolation and search for valleys (10 atoms, 13 bands, 24 irreducible k-points): 3 s on 4 vCPUs (AMD EPYC).", "Together these used 9.3 vCPU-minutes."]}}